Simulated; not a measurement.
{"formula": "MgCuGa5", "space_group": "P4/mmm", "property": "plasma frequency and Fermi velocity", "method": {"name": "r²SCAN", "program": "The DFT code and BoltzTraP2 26.3.1", "known_error": "In our tests on 28 metals, its plasma frequencies missed the measured ones by 13% in the median and were mostly too high, most of all in the magnets Fe and FeSn, at 1.7 and 2.6 times the measured."}, "notes": ["BoltzTraP2 interpolated the bands from 7392 irreducible k-points. The sums over the Fermi surface are at 300 K, without spin–orbit coupling. The plasma frequency is Drude's, unscreened. All electrons are taken to have one mean free path λ, which isn't calculated. Correlations that make electrons heavier are left out."], "values": {"plasma_frequency_eV": 8.42, "rms_fermi_velocity_1e5_m_per_s": 11.8, "resistivity_times_mean_free_path_1e-16_ohm_m2": 8.64, "lowest_plasma_frequency_eV": 8.32, "highest_plasma_frequency_eV": 8.48, "resistivity_times_mean_free_path_along_best_axis_1e-16_ohm_m2": 8.38, "resistivity_times_mean_free_path_along_worst_axis_1e-16_ohm_m2": 8.78}, "structure": {"cell": {"a": 4.233, "c": 6.662}, "sites": [["Mg", "1a", 0, 0, 0], ["Cu", "1b", 0, 0, 0.5], ["Ga", "1c", 0.5, 0.5, 0], ["Ga", "4i", 0, 0.5, 0.2921]], "relaxed_in": "r²SCAN", "starting_structure": "a calculated one from the Alexandria database"}, "ground_state": {"method": "r²SCAN", "program": "dft", "energy_above_hull_meV_per_atom": 86, "magnetic_order": "none"}, "notes_on_the_results": {"notes": ["The plasma frequency is 8.48 eV in the ab plane and 8.32 along c, with a root mean square of 8.42. On their own k-mesh, these sums have 0.33 states per eV and atom at the Fermi level.", "The resistivity times λ is 8.78 × 10⁻¹⁶ Ω m² in the ab plane and 8.38 along c, with a harmonic mean of 8.64."]}, "run_times": {"this_property": ["r²SCAN single point with band energies, 2 runs (7 atoms, 384 k-points): 16 s (bands at 75 k-points) and 24 s (bands at 168 k-points) on 4 vCPUs (Intel Xeon).", "r²SCAN single point with band energies, 13 runs (7 atoms, 384 k-points): from 10 s (bands at 405 k-points) to 55 s (bands at 1,360 k-points) on 16 vCPUs (Intel Xeon), summing to 5.1 min.", "BoltzTraP2, band interpolation and Boltzmann transport, 5 runs (7 atoms): from 10 s (5 bands, 168 irreducible k-points) to 57 s (6 bands, 2,720 irreducible k-points) on 4 vCPUs (AMD EPYC), summing to 1.8 min.", "BoltzTraP2, band interpolation and Boltzmann transport (7 atoms, 6 bands, 7,392 irreducible k-points): 4.9 min on 32 vCPUs (AMD EPYC).", "Together these used 4.1 vCPU-hours."]}}